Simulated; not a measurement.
{"formula": "PdAuBi6", "space_group": "R-3", "property": "orbital make-up of the electronic states", "method": {"name": "r²SCAN+rVV10, with Löwdin's projections of the states", "program": "our DFT code", "known_error": "In our tests on 61 crystals, our DFT code and VASP agreed within 0.05 eV on a centre and 1 point on a share nine times in ten, but another choice of orbitals often changes a share by 10 to 60% of itself, and typically moves a centre by 0.1 eV, or by 0.3 for an early metal's d and 0.7 for a metal's p."}, "notes": ["Our DFT code projects the states on free atoms' orbitals, made orthogonal by Löwdin's method, and our own script averages over energy, so counts and shares are approximate.", "A shell's centre is the mean energy of the middle 80% of its filled states, over all its element's atoms, and its marks are the means around their 10% and 90% points. Its count includes its share of the bonds, so a formally empty shell has one too.", "Energies are from the Fermi level, and states are counted down to −12 eV, or −17 for Bi 6s and Bi 6p. A shell may have gaps between its marks, so its centre is a mean and needn't be a level. Weight in a distant band can pull a mark far out, and the centre too.", "Densities of states are of both spins, and are converged to about 5%, except beside narrow peaks and in dips. Those at the Fermi level are averaged over about 0.1 eV, so beside a steep edge they take in its tail.", "The rest of the states lies in shells that aren't named, such as most elements' outer s, or in no orbital, as between the atoms. Most metals' empty p shells aren't projected on, so their neighbours' counts and shares take in part of that weight.", "These states are calculated without spin–orbit coupling, which would split Au 5d and Bi 6p."], "structure": {"cell": {"a": 7.006, "c": 15.675}, "sites": [["Pd", "3a", 0, 0, 0], ["Au", "3b", 0, 0, 0.5], ["Bi", "18f", 0.0104, 0.2917, 0.7489]], "relaxed_in": "r²SCAN+rVV10", "starting_structure": "a calculated one from the Alexandria database"}, "values": {"filled_shells": {"Pd 4d": {"electrons_per_atom": 9.3, "centre_eV": -3.37, "lower_mark_eV": -4.6, "upper_mark_eV": -2.0}, "Au 5d": {"electrons_per_atom": 9.6, "centre_eV": -4.98, "lower_mark_eV": -5.5, "upper_mark_eV": -3.6}, "Bi 6s": {"electrons_per_atom": 1.9, "centre_eV": -10.89, "lower_mark_eV": -12.6, "upper_mark_eV": -5.7}, "Bi 6p": {"electrons_per_atom": 3.1, "centre_eV": -2.87, "lower_mark_eV": -6.8, "upper_mark_eV": -0.6}}, "states_at_the_fermi_level_per_eV_per_atom": 0.43, "mean_states_per_eV_per_atom_in_ranges_from_the_fermi_level": {"−1.5 to 0 eV": 0.52, "−0.3 to 0 eV": 0.48, "0 to 0.3 eV": 0.42, "0 to 1.5 eV": 0.46}, "shares_at_the_fermi_level_percent": {"Bi 6p": 83, "Bi 6s": 5, "Pd 4d": 4, "Au 5d": 2, "the rest": 6}, "states_at_the_fermi_level_per_eV_per_atom_of_its_element": {"Pd 4d": 0.13, "Au 5d": 0.062, "Bi 6s": 0.029, "Bi 6p": 0.48}}, "ground_state": {"method": "r²SCAN+rVV10", "program": "our DFT code", "energy_above_hull_meV_per_atom": 64, "magnetic_order": "none"}, "notes_on_the_results": {"notes": ["Within 1.5 eV of the Fermi level the density of states, per eV and atom and averaged over about 0.1 eV, is highest (0.65) at −1.45 eV. Within 1.5 eV of the Fermi level it is lowest (0.27) at +1.25 eV.", "The remaining notes are on the crystal's structure and ground state.", "Spin–orbit coupling takes the ground state's density of states at the Fermi level from 0.43 to 0.53 per eV per atom."]}, "run_times": {"this_property": ["Our DFT code, r²SCAN+rVV10 single point with density of states (8 atoms, 7×7×7 k-mesh, 12×12×12 k-mesh for the density of states): 32 s on 16 vCPUs (AMD EPYC)."]}}